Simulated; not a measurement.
{"kind": "a ferroelectric domain wall in a random alloy", "material": "Al₀.₉₂₆Mg₀.₀₃₇Ti₀.₀₃₇N", "phase": "wurtzite (P6₃mc), whose non-polar parent has flat hexagonal layers. That phase is assumed, and needn't be the stable one, nor switch in practice", "condition": "on its own relaxed lattice", "wall": "180° wall on (10-10), the zigzag inversion boundary IDB*", "method": "Plane-wave PAW DFT at 0 K, with no applied field and no zero-point energy, in the DFT code, whose builds are named with the runs below. The main method is r²SCAN+rVV10, on whose forces the structures were relaxed. The periodic cell has 216 sites and two walls, and is 24 Å long. It holds one random arrangement (number 1), with the guests spread evenly over the planes, and its lattice is the single domain's, relaxed in the host's shape. The wall's energy is the mean of four walls, from two cells in which the domains have changed places, so that the alloy's local preference for either domain cancels. One wall was then put at four places, 2.7 Å apart, which climbing elastic bands join, with the wall held flat, so that all the rows of atoms in one plane reverse together. A wall that moves row by row meets lower barriers. The learned potential PET-MAD proposed starts and steps. It relaxed 6 shaken copies of each single domain, 11 of each place of the wall and several starting paths for each band, and DFT tried the lowest. A copy of a single domain in which a row had reversed wasn't counted, though in a rich alloy one can be lower. The values in r²SCAN, PBEsol, LDA and HSE06 are single points on the main method's structures, stretched as each one's lattice of the pure host is, which tend to agree better than separate relaxations would. In a rich alloy the pure host's stretch leaves the other methods under stress. The DFT code's energies are on a shifted 2×2×1 k-mesh, at a cutoff of 540 eV (510 in HSE06). Its search for lower electronic states was on for each of those points, which were closed shells, without spin.", "numerical_checks": "One arrangement in a small cell is only a sample. Along one series of AlScN the wall's energy strayed from a smooth trend by up to about 20%. Barriers hold only for the cell that is named, since in AlN eight lone defects' effects on one changed by 100% of their mean size, on average, in a cell of twice the area.", "series": ["The 180° wall on (10-10), the zigzag inversion boundary IDB*, in AlN alloyed with Mg and Ti in the ratio 1:1, in arrangement 1, changing the share of its Al that is replaced", "The 180° wall on (10-10), the zigzag inversion boundary IDB*, in AlN with about 8% of its Al replaced, in arrangement 1, changing the guests"], "lab_check": "No measured barrier or binding energy was found, nor any directly measured wall energy, so those are unchecked. The main method met five of six marks on walls' structure and gap, which were set beforehand. At GaN's (10-10) wall one domain's Ga layers lie 7.5 pm along c from the other's N layers, against a measured 8 ± 1 (7% less), and the wall expands by 4.7 pm, against 0 ± 4, which is the miss (1.7% of the planes' spacing; Labat et al., doi:10.1021/acsnano.5b03857). That plane is lower than (11-20), as is seen. The gap there is unchanged within 0.4%, where luminescence suggests a fall of 0.55% (arXiv:1607.04036). That met its mark only barely, so small changes of a gap shouldn't be trusted. In GaN with 31% Sc, the steps between facing columns are 2% larger for the metals, and 15% smaller for N, than those imaged in a film that its authors modelled at that share (arXiv:2312.08645).", "wall_energy_mJ_per_m2": {"r²SCAN+rVV10": 235, "r²SCAN": 224, "PBEsol": 229, "LDA": 241, "HSE06": 226}, "mean_barrier_of_the_three_steps_in_both_directions_mJ_per_m2": {"r²SCAN+rVV10": 482, "r²SCAN": 481, "PBEsol": 442, "LDA": 464, "HSE06": 476}, "agreement": "The methods agree on the sign of the wall's energy, and span 7% of the largest value. The methods agree on the sign of the mean barrier to one step of the wall, and span 8% of the largest value.", "frame": "The wall lies in the xy plane, with the domain A above it and B below, and a step moves it upwards, so that B grows. From the non-polar parent, A's cations are shifted against its anions towards +x, and B's towards −x, and at a 90° wall both towards +z as well. A row is a line of atoms along x.", "steps": [{"band": 1, "cations_in_the_rows_that_reverse": {"Al": 12}, "barrier_upwards_and_downwards_eV": {"r²SCAN+rVV10": [2.965, 3.118], "r²SCAN": [2.966, 3.118], "PBEsol": [2.726, 2.882], "LDA": [2.832, 2.988], "HSE06": [2.925, 3.088]}}, {"band": 2, "cations_in_the_rows_that_reverse": {"Al": 11, "Ti": 1}, "barrier_upwards_and_downwards_eV": {"r²SCAN+rVV10": [2.676, 2.585], "r²SCAN": [2.68, 2.589], "PBEsol": [2.47, 2.382], "LDA": [2.546, 2.462], "HSE06": [2.657, 2.558]}}, {"band": 3, "cations_in_the_rows_that_reverse": {"Al": 11, "Mg": 1}, "barrier_upwards_and_downwards_eV": {"r²SCAN+rVV10": [2.648, 2.834], "r²SCAN": [2.651, 2.834], "PBEsol": [2.442, 2.622], "LDA": [2.517, 2.699], "HSE06": [2.599, 2.788]}}], "in_r²SCAN+rVV10": {"lattice_Å": {"a": 3.121, "c": 4.982}, "shift_between_the_domains_as_a_share_of_the_pure_host's": 0.994, "wall's_area_in_the_cell_Å2": 93.3, "pure_host's_wall_energy_mJ_per_m2": 257, "bonds_and_charges": {"about": "An ion's neighbours are the counter-ions within 1.27 times the mean of its three shortest bonds.", "in_a_single_domain": {"Al": {"ions_by_number_of_neighbours": {"4": 100}, "shortest_mean_longest_bond_Å": [1.828, 1.892, 1.945], "least_and_most_Bader_charge": [2.5, 2.5]}, "N": {"least_and_most_Bader_charge": [-2.5, -2.12]}, "Mg": {"ions_by_number_of_neighbours": {"4": 4}, "shortest_mean_longest_bond_Å": [2.004, 2.031, 2.055], "least_and_most_Bader_charge": [1.69, 1.69]}, "Ti": {"ions_by_number_of_neighbours": {"4": 4}, "shortest_mean_longest_bond_Å": [1.859, 1.92, 1.947], "least_and_most_Bader_charge": [2.04, 2.05]}}, "within_2.9_Å_of_the_walls": {"Al": {"ions_by_number_of_neighbours": {"4": 45}, "shortest_mean_longest_bond_Å": [1.82, 1.886, 1.966], "least_and_most_Bader_charge": [2.5, 2.51]}, "N": {"least_and_most_Bader_charge": [-2.51, -2.2]}, "Mg": {"ions_by_number_of_neighbours": {"4": 1}, "shortest_mean_longest_bond_Å": [2.005, 2.036, 2.111], "least_and_most_Bader_charge": [1.69, 1.69]}, "Ti": {"ions_by_number_of_neighbours": {"4": 2}, "shortest_mean_longest_bond_Å": [1.904, 1.916, 1.945], "least_and_most_Bader_charge": [2.05, 2.06]}}}}, "gap_on_the_k-mesh,_which_misses_Γ,_in_a_single_domain_and_with_the_walls_eV": {"r²SCAN+rVV10": [3.4, 3.27], "HSE06": [4.51, 4.34]}, "structure_in_r²SCAN+rVV10": {"about": "The atoms within 2.9 Å of the plane where the domains were joined, in Å.", "cell": [[9.964, 0.0, 0.0], [0.0, 9.364, 0.0], [0.016, 1.552, 24.386]], "atoms": ["Al -0.366 6.235 -1.803", "N 2.729 6.237 -1.811", "Al -0.370 0.000 -1.800", "N 2.726 0.001 -1.796", "Al -0.369 3.131 -1.800", "N 2.732 3.128 -1.809", "Al 4.634 6.228 -1.807", "N 7.719 6.243 -1.805", "Al 4.636 0.012 -1.801", "N 7.718 0.000 -1.806", "Al 4.631 3.126 -1.803", "N 7.707 3.123 -1.829", "Al 2.137 7.790 -0.975", "N 0.225 7.802 -0.938", "Al 2.133 1.571 -0.978", "N 0.222 1.566 -0.938", "Al 2.150 4.686 -0.939", "N 0.228 4.680 -0.931", "Al 7.129 7.802 -0.953", "N 5.202 7.803 -0.929", "Al 7.121 1.564 -0.965", "N 5.196 1.573 -0.914", "Al 7.117 4.682 -0.958", "N 5.194 4.672 -0.912", "Al 0.277 7.788 0.936", "N 2.236 7.769 0.931", "Al 0.279 1.577 0.934", "N 2.238 1.599 0.925", "Al 0.318 4.683 0.948", "N 2.244 4.679 0.946", "Al 5.331 7.778 0.939", "N 7.248 7.805 0.940", "Al 5.339 1.590 0.943", "N 7.255 1.573 0.916", "Al 5.324 4.680 0.954", "N 7.243 4.672 0.917", "Ti 2.799 9.367 1.800", "N -0.229 9.367 1.815", "Al 2.845 3.153 1.827", "N -0.256 3.124 1.822", "Al 2.845 6.209 1.823", "N -0.253 6.239 1.821", "Al 7.812 9.379 1.803", "N 4.721 9.369 1.804", "Al 7.812 3.131 1.806", "N 4.730 3.119 1.829", "Al 7.806 6.222 1.813", "N 4.720 6.242 1.810"]}, "run_times": ["r²SCAN+rVV10 relaxation of the unit cell, with starts or steps proposed by the learned potential PET-MAD, and its Berry phases (4 atoms): 26 s on 8 vCPUs (AMD EPYC).", "r²SCAN+rVV10 relaxations and elastic bands of a clean wall in the DFT code, with starts or steps proposed by the learned potential PET-MAD (36 atoms): 259 s on 8 vCPUs (AMD EPYC).", "r²SCAN+rVV10 single points, with a search for lower electronic states (36 atoms): 39 s on 8 vCPUs (AMD EPYC).", "r²SCAN+rVV10 relaxations of the alloy's two single domains, in the DFT code, with starts or steps proposed by the learned potential PET-MAD (216 atoms): 241 s on 16 vCPUs (AMD EPYC).", "r²SCAN+rVV10 relaxations of the alloy with the wall at one place, in the DFT code, with starts or steps proposed by the learned potential PET-MAD, 5 runs (216 atoms): 161 to 250 s each on 16 vCPUs (AMD EPYC, Intel Xeon).", "r²SCAN+rVV10 elastic bands of one step of the wall, in the DFT code, with starts or steps proposed by the learned potential PET-MAD, 3 runs (216 atoms): 1,039 to 1,316 s each on 16 vCPUs (AMD EPYC).", "r²SCAN+rVV10 single points, with a search for lower electronic states (216 atoms): 1,158 s on 16 vCPUs (AMD EPYC).", "r²SCAN relaxation of the unit cell, with starts or steps proposed by the learned potential PET-MAD, and its Berry phases (4 atoms): 22 s on 8 vCPUs (AMD EPYC).", "r²SCAN single points, with a search for lower electronic states (216 atoms): 1,013 s on 16 vCPUs (AMD EPYC).", "PBEsol relaxation of the unit cell, with starts or steps proposed by the learned potential PET-MAD, and its Berry phases (4 atoms): 20 s on 8 vCPUs (AMD EPYC).", "PBEsol single points, with a search for lower electronic states (216 atoms): 330 s on 16 vCPUs (AMD EPYC).", "LDA relaxation of the unit cell, with starts or steps proposed by the learned potential PET-MAD, and its Berry phases (4 atoms): 17 s on 8 vCPUs (AMD EPYC).", "LDA single points, with a search for lower electronic states (216 atoms): 250 s on 16 vCPUs (AMD EPYC).", "HSE06 relaxation of the unit cell, with starts or steps proposed by the learned potential PET-MAD (4 atoms): 19 s on 8 vCPUs (AMD EPYC).", "HSE06 single points, with a search for lower electronic states (216 atoms): 134 s on one H200."]}